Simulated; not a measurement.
{"material": "A monolayer of Al₂S₂Se (S–Al–Se–Al–S from the bottom), of α-In₂Se₃'s type", "series": ["Monolayers of α-In₂Se₃'s type, with X–Al–Se–Al–X from the bottom: the element X changes", "Monolayers of α-In₂Se₃'s type, with S–X–Se–X–S from the bottom: the element X changes", "Monolayers of α-In₂Se₃'s type, with S–Al–X–Al–S from the bottom: the element X changes", "Monolayers of α-In₂Se₃'s type, with S–Al–Se–X–S from the bottom: the element X changes", "Monolayers of α-In₂Se₃'s type, with S–Al–Se–Al–X from the bottom: the element X changes"], "method": "Plane-wave PAW DFT in VASP, with static nuclei and a dipole correction, for a free-standing layer. It's relaxed in r²SCAN+rVV10 at 500 eV and 9×9 k-points, and everything is relaxed again in each of r²SCAN, PBEsol and LDA. The polar form's lattice is relaxed. HSE06 gives single points on the r²SCAN+rVV10 structures, at 350 eV and 9×9 k-points. Levels are generalised Kohn–Sham ones, on the mesh and the lines of symmetry, or for HSE06 on its mesh and at the main method's edges and valleys. Spin–orbit coupling is left out unless it's named, and starts with spin were tried in r²SCAN+rVV10. The layer's type of structure is assumed, and it may never have been made in that form. The polar form is tested by shaking it and relaxing it again without symmetry, in one cell. A reversal is the same in every cell, on the polar form's lattice. Its path is a climbing-image elastic band without symmetry, by way of the lowest of several forms that lie midway between the polarities. Any other of those that lies under that band's top gets a band too, and the lowest top, to within 1%, is the barrier. It's tested for a lower way beside it, by its curvatures or, if it's a midway form, by a shake. HSE06's barrier is only the highest of its energies at the summits and wells of r²SCAN+rVV10's path, and not its own saddle's. Real layers switch by nuclei and moving walls, so the barrier gives no coercive field or Curie temperature. The FFT grids are set by hand, so that compared runs share them, and VASP warns wherever one is under its accurate size.", "definitions": "The cell is hexagonal, with 5 atoms. In the polar form the planes are stacked as AbBcA from the bottom, so that the lower metal is fourfold and the upper one sixfold, and reversal swaps those. The polar shift is the middle anion's height over the metals' mean. A metal counts as sixfold if its second distance to that anion is under 1.38 times its first, unless both metals' are over 1.3 times and they have slid over 0.3 of the lattice constant from the stacking AbCaB. The potential's step is the electrostatic potential in the vacuum above less that below, and so is positive where the dipole points up. An electron's vacuum level is that much higher below than above. The polarisation is the dipole per area, which is ε₀ times the step. The barrier is the top of the path over the polar form, with that form's lattice held.", "known_errors": ["Against measurements, r²SCAN+rVV10's mean absolute error, as a share of their mean, is 0.4% for lattice constants (16 values; 8% in changes between like cases, with 15 of 16 the right way; mark met); 21% for polar displacements in the types of NbOI₂ and CuInP₂S₆ (8 values, mostly too low; 33% in changes between like cases, with 5 of 5 the right way; mark missed); 5% for the metals' pairing in NbOI₂'s type (3 values, mostly too high; 16% in changes between like cases, with 3 of 3 the right way; mark met); and it's right on whether one cell is polar, antipolar or centred for 17 of 17 compounds (mark met). The marks are our own, and were set beforehand. Nearly all those measurements are of bulk crystals, and some at room temperature. They don't include the lattices of SnS, SnSe, GeS or GeSe, on which the methods differ far more.", "Polarisations and barriers weren't checked against measurements. In an early sample of these monolayers, r²SCAN+rVV10's barriers differ from the RPA's by 4.6% (4 cases, mostly above, and 8% at worst). A barrier depends steeply on the lattice. Repeats with other shakes and four times the search found no lower form, and moved the relaxed barriers by up to 0.2 meV a cell in SnS, GeSe and In₂Se₃, and 2.5 meV (0.9%) in CuInP₂S₆.", "In an early sample, Quantum ESPRESSO differs from VASP by 0.1% (2 cases, mostly below, and 0.8% at worst) in the polarisation, and 3.0% (2 cases, and 47% at worst) in the barrier. Each such percentage is the sum of the differences' sizes over the sum of the values'. A later case can differ by more than the sample's worst.", "Band edges and gaps weren't checked against measurements. These methods' gaps, HSE06's included, are usually under a free layer's quasiparticle gap."], "verdict": {"r²SCAN+rVV10": "The polar form is a local minimum.", "r²SCAN": "The polar form is a local minimum.", "PBEsol": "The polar form is a local minimum.", "LDA": "The polar form is a local minimum.", "methods_agree_on_whether_it_has_a_stable_polar_form": "yes", "lower_forms": "Another form, listed below or met on the path of reversal, lies under it by at least 115 meV a cell in r²SCAN+rVV10, 10 meV a cell in r²SCAN, 111 meV a cell in PBEsol and 112 meV a cell in LDA."}, "form_relaxed_from_a_polar_start": {"r²SCAN+rVV10": {"lattice_A": [3.61], "thickness_A": 5.99, "polar_shift_A": 0.331}, "r²SCAN": {"lattice_A": [3.621], "thickness_A": 5.98, "polar_shift_A": 0.331}, "PBEsol": {"lattice_A": [3.601], "thickness_A": 6.03, "polar_shift_A": 0.347}, "LDA": {"lattice_A": [3.577], "thickness_A": 5.99, "polar_shift_A": 0.345}, "r²SCAN+rVV10_bonds_A": ["Al: 1 Se at 2.29, 3 S at 2.31", "Al: 3 S at 2.35, 3 Se at 2.64"], "polarisation_pC_per_m": {"r²SCAN+rVV10": -19.16, "r²SCAN": -19.12, "PBEsol": -17.52, "LDA": -17.75, "HSE06": -19.28}, "potential's_step_V": {"r²SCAN+rVV10": -2.164, "r²SCAN": -2.159, "PBEsol": -1.979, "LDA": -2.005, "HSE06": -2.177}, "gap_eV": {"r²SCAN+rVV10": 1.781, "r²SCAN": 1.816, "PBEsol": 1.342, "PBEsol with spin–orbit coupling": 1.211, "LDA": 1.289, "HSE06": 2.191}, "valence_and_conduction_edges_against_the_vacuum_above_eV": {"r²SCAN+rVV10": [-6.958, -5.177], "r²SCAN": [-6.959, -5.143], "PBEsol": [-6.607, -5.266], "PBEsol with spin–orbit coupling": [-6.475, -5.264], "LDA": [-6.775, -5.486], "HSE06": [-7.235, -5.044]}, "their_places": {"r²SCAN+rVV10": ["Γ", "M"], "PBEsol with spin–orbit coupling": ["Γ", "M"], "HSE06": ["Γ", "M"]}}, "other_forms'_energies_on_that_lattice_meV_per_cell": {"with sixfold metals and the middle anion centred (AbCaB)": {"r²SCAN+rVV10": 109.91, "r²SCAN": 149.02, "PBEsol": -48.52, "LDA": -51.28, "HSE06": 109.77}, "with sixfold metals and the middle anion off-centre": {"r²SCAN+rVV10": 47.21, "r²SCAN": 75.79, "PBEsol": -77.29, "LDA": -79.58}, "polar, but stacked as AbBaC": {"r²SCAN+rVV10": -9.93, "r²SCAN": -9.68, "PBEsol": -9.17, "LDA": -9.33}}, "other_forms'_energies_on_their_own_lattices_meV_per_cell": {"with sixfold metals and the middle anion centred (AbCaB)": {"r²SCAN+rVV10": 58.26, "r²SCAN": 95.24, "PBEsol": -95.53, "LDA": -97.0}, "with sixfold metals and the middle anion off-centre": {"r²SCAN+rVV10": 10.72, "r²SCAN": 38.11, "PBEsol": -110.72, "LDA": -112.17}, "polar, but stacked as AbBaC": {"r²SCAN+rVV10": -9.93, "r²SCAN": -9.69, "PBEsol": -9.2, "LDA": -9.35}}, "reversal_with_the_lattice_held": {"barrier_meV_per_cell": {"r²SCAN+rVV10": 80.29, "r²SCAN": 94.36, "PBEsol": 36.8, "LDA": 37.16, "HSE06": 71.78}, "deeper_well": "In PBEsol and LDA this path passes through a deeper well, out of which the climb is greater than the barrier.", "methods_agree_that_the_top_is_above_the_polar_form": "yes", "route": {"r²SCAN+rVV10": "By the form with sixfold metals and the middle anion off-centre, with a top on each side of that.", "r²SCAN": "By the form with sixfold metals and the middle anion off-centre, with a top on each side of that.", "PBEsol": "By the form with sixfold metals and the middle anion off-centre, with a top on each side of that.", "LDA": "By the form with sixfold metals and the middle anion off-centre, with a top on each side of that."}, "r²SCAN+rVV10_path": {"note": "The second half is the first one's image.", "distance_over_all_atoms_A": [0.0, 0.28, 0.56, 0.86, 1.15, 1.42, 1.76, 2.02, 2.32], "energy_meV_per_cell": [0.0, 8.4, 27.6, 52.3, 73.1, 80.3, 70.2, 53.6, 47.2], "polar_shift_A": [0.33, 0.33, 0.31, 0.27, 0.23, 0.18, 0.11, 0.06, 0.0], "potential's_step_V": [-2.16, -2.16, -2.03, -1.85, -1.6, -1.3, -0.82, -0.47, 0.0], "bonds_at_the_top_A": ["Al: 1 S at 2.31, 2 S at 2.32, 1 Se at 2.34, 1 Se at 3.44, 1 Se at 3.45", "Al: 1 S at 2.30, 2 S at 2.36, 1 Se at 2.59, 1 Se at 2.60, 1 Se at 2.96"], "largest_force_left_at_the_top_eV_per_A": 0.016}}, "other_forms_in_larger_cells": {"search": "The learned potential PET-MAD relaxed 96 shaken starts in cells of 1×1, 2×1, 1×2, 3×1 and 2×2, on the polar form's lattice. r²SCAN+rVV10 then roughly relaxed its lowest other forms, which can lead back to one that is listed above.", "r²SCAN+rVV10": [{"cell": "2×2", "energy_over_the_polar_form_meV_per_cell": -115.0, "space_group_within_0.1_A": "Pmn2_1", "size_of_its_step_V": 0.0, "thickness_A": 6.99}]}, "r²SCAN+rVV10_structure_relaxed_from_a_polar_start": {"cell_A": [[3.1267, -1.8052, 0.0], [3.1267, 1.8052, 0.0], [0.0, 0.0, 20.0]], "fractional_positions": {"S": "0.0000 0.0000 0.3503; 0.0000 0.0000 0.6497", "Al": "0.3333 0.3333 0.4000; 0.6667 0.6667 0.5959", "Se": "0.3333 0.3333 0.5145"}}, "run_times": ["r²SCAN+rVV10 relaxation in VASP, 12 runs (5 atoms): 88 to 1,107 s each on 8 vCPUs (AMD EPYC, Intel Xeon).", "r²SCAN+rVV10 single point and bands in VASP (5 atoms): 59 s on 8 vCPUs (AMD EPYC).", "r²SCAN+rVV10 relaxation in VASP, 3 runs (5 atoms): 498 to 592 s each on 16 vCPUs (AMD EPYC).", "r²SCAN+rVV10 elastic band in VASP (5 atoms): 1,003 s on 32 vCPUs (Intel Xeon).", "r²SCAN relaxation in VASP, 11 runs (5 atoms): 56 to 806 s each on 8 vCPUs (AMD EPYC, Intel Xeon).", "r²SCAN single point and bands in VASP (5 atoms): 177 s on 8 vCPUs (Intel Xeon).", "r²SCAN relaxation in VASP, 3 runs (5 atoms): 283 to 520 s each on 16 vCPUs (AMD EPYC).", "r²SCAN elastic band in VASP (5 atoms): 658 s on 32 vCPUs (AMD EPYC).", "PBEsol relaxation in VASP, 15 runs (5 atoms): 25 to 611 s each on 8 vCPUs (AMD EPYC, Intel Xeon).", "PBEsol single point and bands in VASP (5 atoms): 25 s on 8 vCPUs (AMD EPYC).", "PBEsol single point and bands with spin–orbit coupling in VASP (5 atoms): 102 s on 16 vCPUs (Intel Xeon).", "PBEsol elastic band in VASP (5 atoms): 378 s on 32 vCPUs (AMD EPYC).", "LDA relaxation in VASP, 15 runs (5 atoms): 24 to 390 s each on 8 vCPUs (AMD EPYC, Intel Xeon).", "LDA single point and bands in VASP (5 atoms): 40 s on 8 vCPUs (AMD EPYC).", "LDA elastic band in VASP (5 atoms): 541 s on 32 vCPUs (AMD EPYC).", "HSE06 single point in VASP, 4 runs (5 atoms): 195 to 518 s each on 32 vCPUs (AMD EPYC, Intel Xeon).", "r²SCAN+rVV10 single points with spin in VASP (5 atoms): 252 s on 16 vCPUs (AMD EPYC).", "r²SCAN+rVV10 single points with spin in VASP (5 atoms): 121 s on 8 vCPUs (AMD EPYC).", "a search for other forms with the learned potential PET-MAD (20 atoms): 105 s on 16 vCPUs (Intel Xeon).", "r²SCAN+rVV10 relaxation in VASP (20 atoms): 170 s on 32 vCPUs (Intel Xeon).", "r²SCAN+rVV10 single points in VASP (20 atoms): 94 s on 16 vCPUs (AMD EPYC)."]}